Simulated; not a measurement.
{"formula": "SrLuCuSe2S", "space_group": "Cmcm", "property": "relaxed structure and formation energy", "method": {"name": "r²SCAN", "program": "dft", "known_error": "On compounds other than oxides and halides in our tests, it missed measured formation enthalpies by 0.06 eV per atom and volumes by 1.6% on average. Its competing phases and elements may have used any of our builds. Put on one zero, their energies agreed within 0.13 meV per atom in nine of ten, but about one magnetic run in fifty ended in another state."}, "notes": ["A learned potential took the relaxation's first steps, and DFT finished it. No distortion of lower symmetry was looked for, except any that an order of spins or orbitals brings, so the crystal may be unstable against one.", "The hull is built from a list of measured and predicted phases of these elements, in the same method. Most of those were relaxed by a learned potential and then loosely by DFT, which in a few left the potential's cell as it was.", "In our tests the cohesive energies of 22 transition metals missed by 0.4 eV per atom on average, and a compound carries its elements' errors in proportion.", "Our list of phases has no other structure of this formula, so none was compared.", "r²SCAN puts Cu's and Ag's filled d levels too high, so such a compound's gap is typically 0.6 to 1.1 eV too narrow, and can close."], "structure": {"cell": {"a": 3.998, "b": 13.377, "c": 10.133}, "sites": [["Sr", "4c", 0, 0.2612, 0.25], ["Lu", "4a", 0, 0, 0], ["Cu", "4c", 0, 0.5254, 0.25], ["Se", "8f", 0, 0.3604, 0.5616], ["S", "4c", 0, 0.9303, 0.25]], "relaxed_in": "r²SCAN", "before_relaxation": {"source": "a calculated one from the Open Quantum Materials Database", "space_group": "Cmcm", "cell": {"a": 4.01, "b": 13.41, "c": 10.165}, "sites": [["Sr", "4c", 0, 0.2614, 0.25], ["Lu", "4a", 0, 0, 0], ["Cu", "4c", 0, 0.5255, 0.25], ["Se", "8f", 0, 0.3594, 0.5605], ["S", "4c", 0, 0.9299, 0.25]]}}, "values": {"formation_energy_eV_per_atom": -1.817, "energy_above_hull_meV_per_atom": 0, "cohesive_energy_eV_per_atom": 4.82, "band_gap_eV": 1.36, "gap_is_direct": false, "least_direct_gap_eV": 1.65, "density_g_per_cm3": 6.33, "volume_Å3_per_atom": 22.58, "magnetic_order": "none", "dimensions_of_bonding": 3, "is_polar": false, "nearest_neighbours_Å": {"Cu–S": 2.37, "Cu–Se": 2.44, "Lu–S": 2.7, "Sr–S": 3.02}, "neighbours": {"Sr": "2 S at 3.02 Å and 6 Se (4 at 3.21 and 2 at 3.43 Å)", "Lu": "2 S at 2.70 Å, 4 Se at 2.81 Å and 4 Cu at 3.24 Å [LuS₂Se₄ octahedron]", "Cu": "2 S at 2.37 Å, 2 Se at 2.44 Å and 4 Lu at 3.24 Å [CuS₂Se₂ tetrahedron, angles 103 to 115°]", "Se": "1 Cu at 2.44 Å, 2 Lu at 2.81 Å and 3 Sr (2 at 3.21 and 1 at 3.43 Å)", "S": "2 Cu at 2.37 Å (115° apart), 2 Lu at 2.70 Å and 2 Sr at 3.02 Å"}, "shortest_distances_of_other_pairs_Å": {"Sr–Cu": 3.54, "Sr–Sr": 4.0, "Lu–Lu": 4.0, "Cu–Cu": 4.0}, "lowest_mixture_of_other_formulas": [{"formula": "SrLuCuSe3", "space_group": "Cmcm", "share_of_atoms": 0.667, "formation_energy_eV_per_atom": -1.752, "structure_is_from": "the Materials Project"}, {"formula": "SrLuCuS3", "space_group": "Cmcm", "share_of_atoms": 0.333, "formation_energy_eV_per_atom": -1.921, "structure_is_from": "the Materials Project"}], "energy_above_that_mixture_meV_per_atom": -8}, "notes_on_the_results": {"notes": ["Through its 6 Se and 2 S, Sr shares faces with 2 Sr, edges with 4 Sr, 6 Lu and 3 Cu, and corners with 4 Lu and 4 Cu. Through its 4 Se and 2 S, Lu shares edges with 6 Sr, 2 Lu and 4 Cu, and corners with 4 Sr and 2 Lu (Lu–S–Lu 140°). Through its 2 Se and 2 S, Cu shares edges with 3 Sr and 4 Lu, and corners with 4 Sr and 2 Cu (Cu–S–Cu 115°).", "The formation energy is relative to fcc Sr (ferromagnetic in r²SCAN, unlike the real metal; the moments lower that metal by about 8 meV per Sr atom), hcp Lu (ferromagnetic in r²SCAN, unlike the real metal; the moments lower that metal by about 25 meV per Lu atom), fcc Cu, trigonal Se and orthorhombic S₈.", "No moments survive from a start with parallel spins.", "The band gap is indirect, from Γ to the zone-boundary point k = (0, 1, 0). The least direct gap lies at the zone-boundary point k = (0, 1, 0). Here k is in the reciprocal axes of the conventional cell."]}, "run_times": {"relaxation_and_ground_state": ["The learned potential PET-MAD, first guess at the structure, which DFT may not use (12 atoms): 13 s on 4 vCPUs (Intel Xeon).", "r²SCAN single point, 2 runs (12 atoms): 16 s (180 k-points) and 18 s (48 k-points, spin-polarised) on 4 vCPUs (AMD EPYC).", "r²SCAN relaxation (12 atoms, 48 k-points, 5 steps): 20 s on 4 vCPUs (AMD EPYC).", "r²SCAN single point with band energies (12 atoms, 48 k-points, bands at 66 k-points): 12 s on 16 vCPUs (AMD EPYC).", "r²SCAN single point with band energies (12 atoms, 48 k-points, bands at 23 k-points): 12 s on 4 vCPUs (AMD EPYC).", "Together these used 8.5 vCPU-minutes."]}}